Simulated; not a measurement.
{"formula": "Zr2Pd3Zn2", "space_group": "C2/m", "property": "orbital make-up of the electronic states", "method": {"name": "r²SCAN, with Löwdin's projections of the states", "program": "our DFT code", "known_error": "In our tests on 61 crystals, our DFT code and VASP agreed within 0.05 eV on a centre and 1 point on a share nine times in ten, but another choice of orbitals often changes a share by 10 to 60% of itself, and typically moves a centre by 0.1 eV, or by 0.3 for an early metal's d and 0.7 for a metal's p."}, "notes": ["Our DFT code projects the states on free atoms' orbitals, made orthogonal by Löwdin's method, and our own script averages over energy, so counts and shares are approximate.", "A shell's centre is the mean energy of the middle 80% of its filled states, over all its element's atoms, and its marks are the means around their 10% and 90% points. Its count includes its share of the bonds, so a formally empty shell has one too.", "In our tests against measurement (in arXiv:1505.05245 and arXiv:2007.11150), r²SCAN put the d states of Zn and Cd 1.6 to 3.2 eV too high.", "Energies are from the Fermi level, and states are counted down to −12 eV, or −17 for Zr 4d and Zn 3d. A shell may have gaps between its marks, so its centre is a mean and needn't be a level. Weight in a distant band can pull a mark far out, and the centre too.", "Densities of states are of both spins, and are converged to about 5%, except beside narrow peaks and in dips. Those at the Fermi level are averaged over about 0.1 eV, so beside a steep edge they take in its tail.", "The rest of the states lies in shells that aren't named, such as most elements' outer s, or in no orbital, as between the atoms. Most metals' empty p shells aren't projected on, so their neighbours' counts and shares take in part of that weight."], "values": {"filled_shells": {"Zr 4d": {"electrons_per_atom": 3.1, "centre_eV": -2.44, "lower_mark_eV": -5.3, "upper_mark_eV": -0.3}, "Pd 4d": {"electrons_per_atom": 9.3, "centre_eV": -3.73, "lower_mark_eV": -5.1, "upper_mark_eV": -2.3}, "Zn 3d": {"electrons_per_atom": 10.0, "centre_eV": -7.44, "lower_mark_eV": -7.7, "upper_mark_eV": -6.9}}, "states_at_the_fermi_level_per_eV_per_atom": 0.57, "mean_states_per_eV_per_atom_in_ranges_from_the_fermi_level": {"−1.5 to 0 eV": 0.53, "−0.3 to 0 eV": 0.54, "0 to 0.3 eV": 0.65, "0 to 1.5 eV": 0.6}, "shares_at_the_fermi_level_percent": {"Zr 4d": 53, "Pd 4d": 13, "Zn 3d": 1, "the rest": 33}, "states_at_the_fermi_level_per_eV_per_atom_of_its_element": {"Zr 4d": 1.05, "Pd 4d": 0.18, "Zn 3d": 0.012}}, "structure": {"cell": {"a": 8.992, "b": 4.268, "c": 6.413, "beta": 104.63}, "sites": [["Zr", "4i", 0.372, 0, 0.2078], ["Pd", "2a", 0, 0, 0], ["Pd", "4i", 0.3189, 0, 0.7704], ["Zn", "4i", 0.111, 0, 0.4181]], "relaxed_in": "r²SCAN", "starting_structure": "a calculated one from the Alexandria database"}, "ground_state": {"method": "r²SCAN", "program": "our DFT code", "energy_above_hull_meV_per_atom": 74, "magnetic_order": "none"}, "notes_on_the_results": {"notes": ["Within 1.5 eV of the Fermi level the density of states, per eV and atom and averaged over about 0.1 eV, is highest (0.70) at +1.05 eV. Within 1.5 eV of the Fermi level it is lowest (0.43) at the lower end of that range."]}, "run_times": {"this_property": ["Our DFT code, r²SCAN single point with density of states (7 atoms, 486 k-points, 3,179-point k-mesh for the density of states): 62 s on 16 vCPUs (Intel Xeon)."]}}